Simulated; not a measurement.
{"formula": "LaMg2NbN4", "space_group": "Pmn2_1", "property": "elastic stiffness", "method": {"name": "r²SCAN, from the stresses under strains of about 1% with the atoms relaxed, at 0 K", "program": "dft", "known_error": "In our tests of r²SCAN on semiconductors and insulators without moments, the bulk modulus was typically 6% from the measured one (167 crystals), and the shear modulus 4%, mostly too high (57)."}, "notes": ["The constants are the independent ones, in Voigt's notation, with x along a and y in the plane of a and b.", "The first three moduli are a polycrystal's, as Hill's means of Reuss's and Voigt's bounds, and they give the sound speeds and the Debye temperature. The hydrostatic bulk modulus is a single crystal's, in the limit of zero pressure. The minimum conductivity is Cahill's estimate of what vibrations alone would carry in the same solid fully disordered, at high temperature, and isn't the crystal's.", "An elastically stable crystal can still have unstable vibrations.", "The remaining notes are on the crystal's structure and ground state.", "The gap in r²SCAN is typically 20 to 30% too narrow, by our tests."], "values": {"bulk_modulus_GPa": 114, "shear_modulus_GPa": 42.6, "young_modulus_GPa": 114, "poisson_ratio": 0.33, "elastically_stable": true, "elastic_constants_GPa": {"C11": 196, "C12": 109, "C13": 107, "C22": 131, "C23": 74.5, "C33": 165, "C44": 41.8, "C55": 62.2, "C66": 53.2}, "density_g_per_cm3": 4.65, "hydrostatic_bulk_modulus_GPa": 109, "bulk_modulus_bounds_GPa": [109, 119], "shear_modulus_bounds_GPa": [40.3, 44.8], "universal_anisotropy_index": 0.66, "bulk_over_shear_modulus": 2.68, "young_moduli_along_x_y_z_GPa": [88.6, 67.8, 103], "linear_compressibilities_along_x_y_z_per_TPa": [0.08, 5.59, 3.5], "longitudinal_sound_speed_km_per_s": 6.06, "transverse_sound_speed_km_per_s": 3.02, "mean_sound_speed_km_per_s": 3.39, "debye_temperature_K": 409, "minimum_lattice_thermal_conductivity_W_per_m_K": 1.1}, "structure": {"cell": {"a": 7.4, "b": 5.938, "c": 5.465}, "sites": [["La", "2a", 0, 0.1776, 0], ["Mg", "4b", 0.2493, 0.3316, 0.4846], ["Nb", "2a", 0, 0.8056, 0.4797], ["N", "2a", 0, 0.1352, 0.5322], ["N", "2a", 0, 0.786, 0.1245], ["N", "4b", 0.2162, 0.6608, 0.6055]], "relaxed_in": "r²SCAN", "starting_structure": "a calculated one from the Alexandria database"}, "ground_state": {"method": "r²SCAN", "program": "dft", "energy_above_hull_meV_per_atom": 10, "magnetic_order": "none"}, "run_times": {"this_property": ["r²SCAN relaxation in a fixed cell for the elastic constants, 7 runs (16 atoms, 72 k-points): from 13 s (4 steps) to 18 s (5 steps) on 16 vCPUs (AMD EPYC), summing to 1.9 min."]}}